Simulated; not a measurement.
{"title": "The residual resistivity of Mo (bcc) with Re on sites of Mo, 25.0 for each 100 of all its sites", "composition, at.%": {"Mo": 75.0, "Re": 25.0}, "the perfect crystal": "Mo (bcc), Im-3m (229)", "series": ["The residual resistivity of Mo (bcc) with Re on sites of Mo", "The residual resistivity of Mo (bcc) with defects, about 25 for each 100 of all the crystal's sites", "The residual resistivity of metals with Re on sites of the host, about 25 for each 100 of all the crystal's sites"], "method": "The Kubo–Greenwood formula, summed by our own script on the levels and velocities of plane-wave PAW DFT in VASP 6.6.1, in r²SCAN, PBEsol and LDA, all on structures that PBEsol relaxed at 400 eV on 2×2×2 k-points. Each method has one self-consistent run on each cell, on 8 other inequivalent k-points, at 400 eV, with a Gaussian smearing of 0.1 eV and the PBE PAW datasets Mo and Re. The runs have no spin, and no moments were tried. A periodic cell conducts perfectly by itself, so each one's conductivity, as a mean over directions, was summed with an added scattering rate η of 0.1 to 0.5 eV (a Lorentzian's half width), and fitted to 1/(ρ + aη) + cη. The result is the cells' mean ρ, and the extrapolation is our own. The atoms are at rest, so it leaves out phonons, as well as grain boundaries, surfaces, spin–orbit coupling and localisation beyond the cell.", "structures found by": "Three supercells of different shapes each had 200 Mo sites. In each, 50 random Mo atoms were replaced by Re. Each cell was shaken and relaxed on the learned potential PET-MAD, and PBEsol then relaxed its atoms and its cell. The disorder is frozen in, and wasn't annealed. We didn't calculate whether the crystal would hold so much, or would hold it in this form, so a real film may instead have other defects, clusters or a second phase.", "our tests": "We compared about 680 of our results with about 3 defects for each 100 sites, in PBEsol, with the dilute limit by another method and program, which they needn't match exactly. In hosts with ample carriers, about 530 defects with no spin gave a median of 0.99 times that limit, with four fifths between 0.78 and 1.22 times, and all between 0.3 and 2.5. Another 70 weak scatterers, whose limit is under 5 µΩ·cm, gave 0.8 to 2.3 times, and 34 that were run with spin 0.2 to 1.9. In semimetals and other hosts with few carriers, 46 gave 0.1 to 3.3 times. That leaves out the cases that we call unresolved and ten whose guests lay in another place, and no larger amount was compared. The functionals share these errors, so their spread is no bound on them.", "lab check": "This method narrowly passed its lab check on crystals. r²SCAN (or PBEsol, for three with moments) was off by a factor of 1.32 on average, where our limit for passing is 1.35, against the measured residual resistivities of 21 crystals with 2 to 26% of vacancies or solutes. It gave 0.6 to 1.3 times the measured value, but 3.5 times for one nitride whose perfect crystal is unstable. It put in the right order all ten pairs that differ only in amount, and whose measured values differ by over 20%. None had interstitials or exchanged atoms, and none was of NiAl, TiN, Ru, Mo, Rh or Ir.", "doubts": ["Spin–orbit coupling, which these values lack, raised the resistivity of a lone defect of their sort by 27% in our other runs."], "results": {"r²SCAN": {"the residual resistivity, in µΩ·cm": 5.4, "the same from each cell alone, µΩ·cm": [5.3, 4.8, 6.0], "the same from η of 0.2 to 0.6 eV, µΩ·cm": 5.7, "the same for the perfect crystal, which should give zero, µΩ·cm": 0.1, "states at the Fermi level, per eV and atom": 0.79, "the perfect crystal's states there": 0.52}, "PBEsol": {"the residual resistivity, in µΩ·cm": 5.3, "the same from each cell alone, µΩ·cm": [5.5, 4.4, 6.0], "the same from η of 0.2 to 0.6 eV, µΩ·cm": 5.7, "the same for the perfect crystal, which should give zero, µΩ·cm": 0.1, "states at the Fermi level, per eV and atom": 0.85, "the perfect crystal's states there": 0.57}, "LDA": {"the residual resistivity, in µΩ·cm": 5.2, "the same from each cell alone, µΩ·cm": [5.4, 4.4, 5.9], "the same from η of 0.2 to 0.6 eV, µΩ·cm": 5.6, "the same for the perfect crystal, which should give zero, µΩ·cm": 0.1, "states at the Fermi level, per eV and atom": 0.85, "the perfect crystal's states there": 0.57}}, "the methods' range, as % of their mean": 4, "the resistivity over the number of defects for each 100 of all the sites, µΩ·cm": {"r²SCAN": 0.22, "PBEsol": 0.21, "LDA": 0.21}, "each element's rough share of the states at the Fermi level within the atoms' spheres, in r²SCAN, %": {"Mo": 73, "Re": 27}, "the relaxed cells, in PBEsol": {"density, g/cm³": 13.1, "the perfect crystal's density, g/cm³": 10.5, "swelling over the perfect crystal with as many sites, % by volume (unsure by 0.5 points or more)": -1.0, "the largest principal strain of any cell against the perfect crystal, at equal volumes, % (unsure by up to 2 points)": 0.2, "rms move of the atoms from their sites, Å": 0.02, "shortest and typical distance from an atom of the first element to the nearest of the second, Å": {"Re–Re": [2.67, 2.7], "Re–Mo": [2.64, 2.68], "Mo–Mo": [2.64, 2.68]}}, "the first cell": {"vectors, Å": [[-3.116, -6.232, -12.45], [3.115, -12.456, 6.222], [-13.992, -1.555, 4.66]], "atoms, Å": [["Mo", -9.33, -18.66, -3.11], ["Mo", -7.78, -17.14, -4.69], ["Mo", -6.23, -15.58, -6.25], ["Mo", -6.22, -18.67, -3.13], ["Mo", -4.67, -17.12, -4.69], ["Mo", -3.11, -15.56, -6.22], ["Mo", -1.55, -14.01, -7.78], ["Mo", -1.56, -17.13, -4.67], ["Mo", -13.97, -14.02, -4.68], ["Mo", -12.44, -12.47, -6.24], ["Mo", -14.0, -17.12, -1.57], ["Mo", -12.42, -15.57, -3.14], ["Mo", -9.32, -12.45, -6.22], ["Mo", -7.78, -10.9, -7.79], ["Mo", -6.22, -9.35, -9.33], ["Mo", -12.44, -18.7, -0.03], ["Mo", -10.89, -17.13, -1.55], ["Mo", -6.22, -12.43, -6.23], ["Mo", -4.66, -10.9, -7.77], ["Mo", -7.77, -17.13, -1.54], ["Mo", -6.24, -15.59, -3.13], ["Mo", -3.1, -12.45, -6.21], ["Mo", -1.54, -10.89, -7.77], ["Mo", -4.67, -17.1, -1.57], ["Mo", -3.12, -15.56, -3.1], ["Mo", -1.56, -14.01, -4.67], ["Mo", 0.01, -15.57, -3.12], ["Mo", -13.98, -7.78, -7.79], ["Mo", -14.01, -10.92, -4.68], ["Mo", -12.45, -9.34, -6.22], ["Mo", -12.42, -12.44, -3.11], ["Mo", -10.89, -10.91, -4.69], ["Mo", -9.32, -9.35, -6.24], ["Mo", -7.79, -7.78, -7.81], ["Mo", -6.23, -6.21, -9.33], ["Mo", -12.43, -15.57, -0.02], ["Mo", -10.87, -14.01, -1.57], ["Mo", -7.77, -10.91, -4.68], ["Mo", -4.65, -7.78, -7.79], ["Mo", -3.11, -6.23, -9.34], ["Mo", -10.89, -17.12, 1.54], ["Mo", -6.23, -12.44, -3.13], ["Mo", -4.67, -10.88, -4.65], ["Mo", -3.12, -9.33, -6.23], ["Mo", -7.75, -17.14, 1.57], ["Mo", -6.2, -15.58, 0.01], ["Mo", -1.56, -10.9, -4.66], ["Mo", -1.56, -14.01, -1.57], ["Mo", 0.0, -12.45, -3.13], ["Mo", -13.99, -7.79, -4.69], ["Mo", -12.43, -6.21, -6.22], ["Mo", -14.0, -10.91, -1.55], ["Mo", -10.88, -7.79, -4.68], ["Mo", -9.31, -6.23, -6.24], ["Mo", -12.44, -12.44, -0.01], ["Mo", -10.88, -10.87, -1.55], ["Mo", -9.34, -9.37, -3.12], ["Mo", -7.77, -7.79, -4.68], ["Mo", -4.65, -4.66, -7.77], ["Mo", -12.43, -15.57, 3.09], ["Mo", -10.89, -13.99, 1.54], ["Mo", -9.32, -12.47, -0.01], ["Mo", -7.75, -10.91, -1.55], ["Mo", -6.24, -9.34, -3.13], ["Mo", -7.76, -14.01, 1.54], ["Mo", -6.2, -12.45, 0.0], ["Mo", -3.1, -9.34, -3.11], ["Mo", -1.57, -7.79, -4.69], ["Mo", -6.22, -15.57, 3.11], ["Mo", -4.67, -14.0, 1.55], ["Mo", -1.53, -14.05, 1.57], ["Mo", -0.01, -12.49, -0.01], ["Mo", 1.58, -14.02, 1.56], ["Mo", -15.53, -6.24, -3.14], ["Mo", -14.01, -7.78, -1.56], ["Mo", -12.45, -9.32, -0.01], ["Mo", -9.33, -6.24, -3.12], ["Mo", -7.76, -4.67, -4.66], ["Mo", -12.47, -12.45, 3.11], ["Mo", -10.89, -10.88, 1.55], ["Mo", -9.32, -9.35, 0.01], ["Mo", -7.8, -7.79, -1.56], ["Mo", -6.23, -6.23, -3.13], ["Mo", -10.89, -14.02, 4.66], ["Mo", -9.34, -12.46, 3.11], ["Mo", -7.77, -10.9, 1.55], ["Mo", -6.22, -9.34, 0.0], ["Mo", -4.67, -7.81, -1.58], ["Mo", -1.57, -4.66, -4.66], ["Mo", -7.76, -14.04, 4.65], ["Mo", -6.21, -12.46, 3.1], ["Mo", -1.54, -7.8, -1.56], ["Mo", -3.09, -12.47, 3.08], ["Mo", -1.53, -10.91, 1.56], ["Mo", -0.01, -9.35, 0.0], ["Mo", -1.56, -14.02, 4.68], ["Mo", 0.03, -12.47, 3.12], ["Mo", -14.01, -4.66, -1.57], ["Mo", -14.0, -7.79, 1.55], ["Mo", -9.33, -6.22, 0.01], ["Mo", -7.8, -4.67, -1.57], ["Mo", -10.9, -10.91, 4.66], ["Mo", -7.79, -7.78, 1.57], ["Mo", -6.23, -6.23, -0.02], ["Mo", -4.68, -4.69, -1.59], ["Mo", -3.11, -3.13, -3.11], ["Mo", -7.76, -10.92, 4.65], ["Mo", -6.23, -9.34, 3.11], ["Mo", -4.68, -7.79, 1.55], ["Mo", -3.12, -6.26, -0.01], ["Mo", -1.56, -4.69, -1.55], ["Mo", -7.76, -14.02, 7.78], ["Mo", -6.24, -12.46, 6.22], ["Mo", -4.66, -10.92, 4.63], ["Mo", -3.1, -9.35, 3.09], ["Mo", -1.54, -7.78, 1.56], ["Mo", 0.0, -6.23, 0.0], ["Mo", -3.11, -12.45, 6.2], ["Mo", 0.01, -9.33, 3.11], ["Mo", 0.01, -12.44, 6.22], ["Mo", 1.55, -10.89, 4.65], ["Mo", -14.01, -4.66, 1.57], ["Mo", -12.45, -6.23, 3.09], ["Mo", -10.89, -4.69, 1.54], ["Mo", -12.42, -9.34, 6.2], ["Mo", -10.88, -7.78, 4.65], ["Mo", -9.32, -6.24, 3.11], ["Mo", -7.78, -4.66, 1.55], ["Mo", -6.24, -3.12, -0.02], ["Mo", -10.88, -10.91, 7.77], ["Mo", -7.78, -7.78, 4.69], ["Mo", -6.22, -6.23, 3.11], ["Mo", -4.66, -4.68, 1.54], ["Mo", -3.13, -3.13, 0.0], ["Mo", -1.57, -1.56, -1.53], ["Mo", -7.77, -10.89, 7.77], ["Mo", -6.23, -9.35, 6.22], ["Mo", -4.67, -7.79, 4.68], ["Mo", -3.1, -6.23, 3.11], ["Mo", -1.56, -4.67, 1.55], ["Mo", -0.01, -3.11, 0.01], ["Mo", -1.55, -7.78, 4.69], ["Mo", 0.02, -6.22, 3.12], ["Mo", -12.43, -3.12, 3.11], ["Mo", -12.44, -6.22, 6.21], ["Mo", -10.89, -4.68, 4.66], ["Mo", -9.32, -3.11, 3.11], ["Mo", -7.78, -4.66, 4.66], ["Mo", -6.21, -3.12, 3.1], ["Mo", -10.88, -14.0, 10.87], ["Re", -10.86, -14.01, -4.68], ["Re", -4.68, -7.79, -10.88], ["Re", -9.32, -15.58, -3.09], ["Re", -7.78, -14.02, -4.67], ["Re", -3.12, -9.36, -9.34], ["Re", -4.69, -14.02, -4.66], ["Re", -15.57, -9.35, -6.24], ["Re", -10.88, -7.78, -7.79], ["Re", -13.98, -14.01, -1.56], ["Re", -9.33, -12.45, -3.11], ["Re", -6.23, -9.32, -6.25], ["Re", -9.32, -15.57, 0.01], ["Re", -7.76, -14.02, -1.56], ["Re", -15.53, -9.35, -3.15], ["Re", -4.71, -14.0, -1.58], ["Re", -3.11, -12.45, -3.11], ["Re", -3.1, -15.56, 0.0], ["Re", 0.01, -15.57, -0.01], ["Re", -12.46, -9.33, -3.12], ["Re", -6.23, -6.21, -6.25], ["Re", -4.67, -7.76, -4.68], ["Re", -3.1, -6.21, -6.25], ["Re", -9.32, -15.58, 3.08], ["Re", -4.66, -10.91, -1.55], ["Re", -3.1, -12.49, 0.0], ["Re", -1.55, -10.9, -1.55], ["Re", -13.99, -10.9, 1.54], ["Re", -12.46, -6.23, -3.13], ["Re", -10.89, -7.76, -1.56], ["Re", -4.65, -4.7, -4.67], ["Re", -3.08, -6.25, -3.1], ["Re", -9.31, -15.56, 6.21], ["Re", -4.67, -10.9, 1.54], ["Re", -3.1, -9.35, 0.0], ["Re", -4.67, -14.0, 4.66], ["Re", 1.55, -10.9, 1.55], ["Re", -12.48, -6.19, -0.01], ["Re", -10.88, -4.7, -1.57], ["Re", -12.44, -9.34, 3.1], ["Re", -10.89, -7.78, 1.53], ["Re", -6.24, -3.11, -3.12], ["Re", -9.33, -9.36, 3.12], ["Re", -10.88, -14.01, 7.79], ["Re", -9.33, -12.47, 6.21], ["Re", -1.54, -10.9, 4.65], ["Re", -9.34, -3.12, 0.0], ["Re", -9.33, -9.38, 6.2], ["Re", -9.32, -12.44, 9.32], ["Re", -7.77, -1.54, 1.56], ["Re", -4.66, -1.54, 1.55]]}, "run_times": ["relaxations with the learned potential PET-MAD, and not DFT, 4 runs (200 atoms): 17 to 41 s each on 4 vCPUs (AMD EPYC).", "PBEsol relaxation, in VASP, 6 runs (200 atoms): 509 to 3,464 s each on 32 vCPUs (AMD EPYC, Intel Xeon).", "r²SCAN single point with optical matrix elements, in VASP, 6 runs (200 atoms): 2,181 to 5,778 s each on 32 vCPUs (AMD EPYC, Intel Xeon).", "PBEsol single point with optical matrix elements, in VASP, 6 runs (200 atoms): 1,168 to 5,350 s each on 32 vCPUs (AMD EPYC).", "LDA single point with optical matrix elements, in VASP, 6 runs (200 atoms): 1,130 to 5,772 s each on 32 vCPUs (AMD EPYC)."]}